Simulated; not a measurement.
{"formula": "Y4Ga2O9", "space_group": "P2_1/c", "property": "point defect", "of": {"defect": "Zr on Y's site", "site": ["Y", "4e", 0.2741, 0.1001, 0.7995]}, "method": {"name": "r²SCAN supercell at one k-point, searched from several starting structures in PBEsol, corrected for its size, and set against HSE06's band edges", "program": "VASP 6.6.1, with our DFT code for the band edges and the permittivity, and pydefect 0.10.1 for the correction"}, "notes": ["Where Zr has a partly filled d or f shell, its levels are less sure, since r²SCAN misplaces such a shell.", "The remaining notes are on the crystal's structure and ground state.", "The gap in r²SCAN is typically 20 to 30% too narrow, by our tests."], "caution": "Some of these results are doubtful; see the notes after them.", "structure": {"cell": {"a": 7.359, "b": 10.535, "c": 11.307, "beta": 107.87}, "sites": [["Y", "4e", 0.0841, 0.115, 0.4095], ["Y", "4e", 0.236, 0.6183, 0.7201], ["Y", "4e", 0.2741, 0.1001, 0.7995], ["Y", "4e", 0.4079, 0.6309, 0.058], ["Ga", "4e", 0.0851, 0.6729, 0.3914], ["Ga", "4e", 0.4463, 0.1678, 0.1209], ["O", "4e", 0.0251, 0.5149, 0.3266], ["O", "4e", 0.0351, 0.2345, 0.7478], ["O", "4e", 0.1179, 0.7393, 0.5455], ["O", "4e", 0.1882, 0.0058, 0.6052], ["O", "4e", 0.3136, 0.2356, 0.9719], ["O", "4e", 0.3213, 0.7315, 0.387], ["O", "4e", 0.3342, 0.0009, 0.3915], ["O", "4e", 0.4333, -0.0018, 0.141], ["O", "4e", 0.4783, 0.2467, 0.7688]], "relaxed_in": "r²SCAN", "starting_structure": "a calculated one from the Materials Project"}, "values": {"host_band_gap_eV": 5.34, "stable_charges": [1], "further_charges_may_be_stable": true, "transition_levels": [], "formation_energy_with_fermi_level_at_valence_band_top_eV": {"+1": -3.03}, "formation_energy_with_fermi_level_in_mid_gap_eV": -0.36, "growth_for_these_energies": {"favours_the_defect": "most", "chemical_potentials_from_elements_at_0_K_eV": {"Zr": -4.14, "Y": -4.21}, "in_equilibrium_with": ["the phases into which the crystal would decompose, in its place", "elemental Ga", "solid Y₂O₃ from the Materials Project", "solid Y₃Ga₅O₁₂ from the Materials Project", "solid Y₄Zr₃O₁₂ from the Materials Project"]}}, "ground_state": {"method": "r²SCAN", "program": "our DFT code", "energy_above_hull_meV_per_atom": 29, "magnetic_order": "none"}, "notes_on_the_results": {"notes": ["Charges from +1 to −1 were calculated, in a supercell of 120 atoms whose images lie 11.4 Å apart. There, at one mean-value k-point, away from Γ, VASP relaxed 13 defect structures with PBEsol, and then, with r²SCAN, the best at each charge that the defect held. A relaxation stops, often at its first step in the second functional, once it is predicted to gain under 4 meV more in the first or 8 meV in the second, and that gain is counted. One that runs out of steps may have up to 50 meV left. The size correction (after Kumagai and Oba) uses a static permittivity of 12.8 to 14.7 by axis. Of three sites it is on the one that is lowest at a charge of +1, by 0.24 and 0.28 eV in PBEsol. Its other charges were started only there, and on another site its levels may differ. Of the four sites that Y has, only three were calculated.", "Aligned by the mean electrostatic potential, HSE06's valence-band top lies 0.76 eV below r²SCAN's, and its conduction-band bottom 0.31 eV above r²SCAN's, whose gap is 4.26 eV with the supercell's settings. Unless it is said below, a deep level stays put while those edges move, so its depth changes by that edge's shift.", "At a charge of +1, it has 6 O at 2.04 to 2.24 Å, where Y had 6 O at 2.19 to 2.36 Å. At a charge of −1, it has 6 O at 2.05 to 2.25 Å, where Y had 6 O at 2.19 to 2.36 Å, and 2 Ga atoms have moved 0.6 to 0.7 Å off their sites.", "These energies put the crystal 29 meV per atom above its competing phases of other formulas, which is within the functional's error, so it is taken as level with them, which narrows the chemical potentials' range or fixes them.", "The following capture's numbers are only for information, and aren't settled, since the energy of one of its two charges isn't. At a charge of 0 the defect can capture a hole from the valence-band top, which frees 4.36 eV. The atoms then move, by 3.9 amu^½ Å in mass-weighted distance, and give 1.73 eV to phonons, so the emission peaks at 2.63 eV. Of that relaxation, 0.31 eV is the correction for the cell's size, mostly for the ions' polarisation beyond it. The motion and its forces are only those within the cell. By the forces that set off that motion, the phonons' mean energy is 53 meV, and so the Huang–Rhys factor is 33. That makes the band 0.71 eV wide at half its height in the cold, and 0.81 eV at 300 K. The two states' parabolas cross 1.00 eV up, which is the classical barrier to capture without light. Any error in HSE06's gap passes into these energies. This capture is at the level (+1/0), 4.36 eV above the valence-band top and 0.97 eV below the conduction-band bottom. That isn't among the levels above, since the state at a charge of 0 misses being stable by 0.07 eV where it comes nearest. In that state the electron traps itself. 38% of its orbital is on one Ga, with 36% in all on three O nearby. The Ga's 4 bonds to O, of 1.83 to 1.86 Å, lengthen by between 0.07 and 0.15 Å. The Ga moves 0.32 Å relative to those neighbours.", "At a charge of −1, but for the move of the conduction-band bottom to HSE06's, electrons are bound hardly more deeply than in the perfect crystal, if at all, and may lie on the host. So that charge isn't counted. Whether a charge more negative than +1 is stable isn't known, since that turns on an energy that this method can't give.", "These numbers aren't settled, and are only for information. With the Fermi level at the valence-band top, the formation energy came out at 1.33 eV at a charge of 0 and 5.56 eV at −1. Counted from the valence-band top, the runs put the level (+1/−1) at 4.29 eV.", "O₂ is taken as no richer than at 1000 K and 1 bar, and all else is at 0 K. With the Fermi level less than 3.03 eV above the valence-band top its energy is below zero, so it would form until it had pushed the Fermi level back.", "Only the nearest neighbours are listed, so longer bonds may be left out. HSE06 often makes so wide a gap too narrow, by a few tenths of an eV or, in the widest, by over 2 eV, so levels may lie further from one edge or both than is given, and one just inside the true gap may be missed. The edges' error also passes into the formation energies of charged states, and of those with a shallow or localised carrier."], "on_the_method": {"known_error": "Twenty donors' levels were 0.15 eV from measured ones on average, but the seven deeper than 0.1 eV were 0.4 off and the worst 1.4; formation energies were 0.5 eV off for Schottky and Frenkel pairs, nearly all in halides, and a like calculation of neutral oxygen vacancies was 0.8 eV off."}}, "run_times": {"this_property": ["Our DFT code, r²SCAN single point (60 atoms, 12 k-points): 13 s on 16 vCPUs (Intel Xeon).", "Our DFT code, HSE06 single point with band energies (60 atoms, 6 k-points, bands at 1 k-point): 2.7 min on 32 vCPUs (Intel Xeon).", "Our DFT code, r²SCAN single point with band energies (60 atoms, 24 k-points, bands at 4 k-points): 22 s on 16 vCPUs (Intel Xeon).", "Our DFT code, r²SCAN DFPT Γ-point phonons, permittivity and Born charges with their ground state (60 atoms, 12 k-points, further k-points of its own for the field's response): 8.4 min on 16 vCPUs (Intel Xeon).", "pydefect, finite-size charge corrections, 20 runs: 2 to 6 s each on 4 vCPUs, summing to 61 s.", "Its runs, timed or not, include those on the perfect crystal, and any on an element, but not those behind its hull of competing phases."]}}